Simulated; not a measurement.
{"formula": "ScPd5Au6", "space_group": "Immm", "property": "Bader charges", "method": {"name": "r²SCAN, with Bader's analysis of the density", "program": "our DFT code", "known_error": "In our tests on over 100 crystals, our DFT code's and VASP's mean charges of an element differed by 0.01 e in the median, and by about 0.3 e at most, in perchlorates, where our DFT code's match a calculation with all the electrons."}, "notes": ["Sites are numbered by element in the order of the structure's list, and are given only where an element's atoms differ by 0.05 e or more.", "A Bader charge is not an oxidation state: in a salt it's usually smaller, and in an alloy it also counts how the atoms share the space.", "Our own script averages the atoms' charges, and gives any maximum of the density on a bond between two like atoms of a non-metal or metalloid to those atoms.", "Electrons between the atoms, as in an electride, count as an atom's unless the density has a maximum there.", "The values leave out spin–orbit coupling."], "structure": {"cell": {"a": 4.049, "b": 8.011, "c": 12.17}, "sites": [["Sc", "2a", 0, 0, 0], ["Pd", "2d", 0.5, 0, 0.5], ["Pd", "4i", 0, 0, 0.3309], ["Pd", "4j", 0.5, 0, 0.1583], ["Au", "4h", 0, 0.2421, 0.5], ["Au", "8l", 0, 0.2534, 0.1677]], "relaxed_in": "r²SCAN", "starting_structure": "a calculated one from the Alexandria database"}, "values": {"mean_charges_e": {"Sc": 1.74, "Pd": -0.05, "Au": -0.25}, "charges_of_unlike_sites_e": {"Pd1": 0.03, "Pd2": 0.04, "Pd3": -0.18, "Au1": -0.31, "Au2": -0.22}, "mean_basin_volumes_Å3": {"Sc": 9.8, "Pd": 15.8, "Au": 18.1}}, "ground_state": {"method": "r²SCAN", "program": "our DFT code", "energy_above_hull_meV_per_atom": 26, "magnetic_order": "none"}, "run_times": {"this_property": ["Our DFT code, r²SCAN single point with Bader charges (12 atoms, 432 k-points): 57 s on 4 vCPUs (AMD EPYC)."]}}